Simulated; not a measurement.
{"formula": "AgCrZrS4", "space_group": "Imma", "property": "orbital make-up of the electronic states", "method": {"name": "r²SCAN, with Löwdin's projections of the states", "program": "our DFT code", "known_error": "In our tests on 61 crystals, our DFT code and VASP agreed within 0.05 eV on a centre and 1 point on a share nine times in ten, but another choice of orbitals often changes a share by 10 to 60% of itself, and typically moves a centre by 0.1 eV, or by 0.3 for an early metal's d and 0.7 for a metal's p."}, "notes": ["Our DFT code projects the states on free atoms' orbitals, made orthogonal by Löwdin's method, and our own script averages over energy, so counts and shares are approximate.", "A shell's centre is the mean energy of the middle 80% of its filled states, over all its element's atoms, and its marks are the means around their 10% and 90% points. Its count includes its share of the bonds, so a formally empty shell has one too.", "The shares of the highest filled and the lowest empty state are means over any states that are degenerate with them. Those within 0.3 eV can differ, since a flatter band nearby can outweigh that state.", "The rest of the states lies in shells that aren't named, such as most elements' outer s, or in no orbital, as between the atoms. Most metals' empty p shells aren't projected on, so their neighbours' counts and shares take in part of that weight.", "The remaining notes are on the crystal's structure and ground state.", "r²SCAN can choose the wrong magnetic order, or give one to a crystal that really has none."], "caution": "The crystal's structure or ground state is in some doubt; see the notes after the results.", "values": {"filled_shells": {"Ag 4d": {"electrons_per_atom": 9.8, "centre_eV": -3.34, "lower_mark_eV": -4.7, "upper_mark_eV": -1.4}, "Cr 3d": {"electrons_per_atom": 4.7, "centre_eV": -2.29, "lower_mark_eV": -5.1, "upper_mark_eV": -0.8}, "Zr 4d": {"electrons_per_atom": 2.5, "centre_eV": null, "lower_mark_eV": null, "upper_mark_eV": -1.4}, "S 3p": {"electrons_per_atom": 4.7, "centre_eV": -3.07, "lower_mark_eV": -4.9, "upper_mark_eV": -0.9}}, "shares_within_0.3_eV_of_the_valence_band_top_percent": {"S 3p": 72, "Ag 4d": 17, "Cr 3d": 6, "Zr 4d": 2, "the rest": 3}, "shares_within_0.3_eV_of_the_conduction_band_bottom_percent": {"Zr 4d": 61, "Cr 3d": 20, "S 3p": 11, "Ag 4d": 1, "the rest": 7}, "shares_of_the_highest_filled_state_percent": {"S 3p": 79, "Ag 4d": 18, "the rest": 2}, "shares_of_the_lowest_empty_state_percent": {"Zr 4d": 66, "Cr 3d": 12, "S 3p": 8, "Ag 4d": 1, "the rest": 12}}, "structure": {"cell": {"a": 7.368, "b": 7.526, "c": 10.385}, "sites": [["Ag", "4e", 0, 0.25, 0.6387], ["Cr", "4c", 0.25, 0.25, 0.25], ["Zr", "4a", 0, 0, 0], ["S", "8h", 0, 0.0365, 0.2457], ["S", "8i", 0.2371, 0.25, 0.0137]], "relaxed_in": "r²SCAN", "starting_structure": "a calculated one from the Materials Project"}, "ground_state": {"method": "r²SCAN", "program": "our DFT code", "energy_above_hull_meV_per_atom": 6, "magnetic_order": "antiferromagnetic"}, "notes_on_the_results": {"notes": ["Part of Zr 4d lies far down, among the s bands, which pull its lower mark down to −10.7 eV, and can pull its centre too, which comes out at −3.87 eV, so neither is given as a value.", "Energies are from the valence-band top, and states are counted down to −12 eV, or −17 for Cr 3d, Zr 4d and S 3p. A shell may have gaps between its marks, so its centre is a mean and needn't be a level. Weight in a distant band can pull a mark far out, and the centre too.", "The remaining notes are on the crystal's structure and ground state.", "The crystal's relaxation began in space group Ima2 with 14 atoms in the primitive cell, and ended within 0.03 Å of the higher symmetry of space group Imma.", "Learned potentials relaxed some other structures of this formula and put them higher, and DFT didn't calculate them, so one may still be lower.", "Without a U, the gap in r²SCAN of a compound with moments on an open d shell can be several times too narrow."]}, "run_times": {"this_property": ["Our DFT code, r²SCAN single point with density of states (28 atoms, 48 k-points, 384-point k-mesh for the density of states, spin-polarised): 1.7 min on 16 vCPUs (AMD EPYC)."]}}